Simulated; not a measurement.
{"formula": "Ca2MgGe2O7", "space_group": "P-42_1m", "property": "electronic permittivity and Born charges", "method": {"name": "HSE06 perturbation theory, with the ions held, on the structure from r²SCAN", "program": "dft", "known_error": "In our tests of HSE06 on 19 crystals without moments, the electronic permittivity was typically 2% from the measured one, and at worst 35% too low."}, "notes": ["The indices and the reflectance, at normal incidence, hold well below the gap and above the vibrations, and the polarisability is by Clausius and Mossotti's relation. A single permittivity is a mean over directions, and the single index and the reflectance follow from the mean electronic permittivity. The principal indices are listed lowest first, and the birefringence is their spread.", "Tensors have x along a and y in the plane of a and b, and a Born tensor is that of the atom at its site's listed position, with a row for each direction of the field. An element's sites are numbered in the structure's order.", "The remaining notes are on the crystal's structure and ground state.", "The gap in r²SCAN is typically 20 to 30% too narrow, by our tests."], "caution": "Some of these results are doubtful; see the notes after them.", "values": {"electronic_permittivity": 2.85, "refractive_index": 1.69, "principal_refractive_indices": [1.68, 1.68, 1.707], "birefringence": 0.027, "reflectance_below_the_gap": 0.066, "electronic_polarisability_Å3_per_formula_unit": 14.9, "electronic_permittivity_tensor": [[2.82, 0, 0], [0, 2.82, 0], [0, 0, 2.91]], "born_charges_e": [{"site": "Ca", "mean": 2.43, "tensor": [[2.38, 0.32, -0.18], [0.32, 2.38, -0.18], [0.03, 0.03, 2.53]]}, {"site": "Mg", "mean": 1.89, "tensor": [[2.1, -0.07, 0], [0.07, 2.1, 0], [0, 0, 1.47]]}, {"site": "Ge", "mean": 2.86, "tensor": [[2.84, 0.11, 0.06], [0.11, 2.84, 0.06], [-0.04, -0.04, 2.9]]}, {"site": "O1", "mean": -1.95, "tensor": [[-2.1, 0.74, 0], [0.74, -2.1, 0], [0, 0, -1.66]]}, {"site": "O2", "mean": -1.74, "tensor": [[-1.54, -0.08, -0.01], [-0.08, -1.54, -0.01], [0, 0, -2.13]]}, {"site": "O3", "mean": -1.76, "tensor": [[-1.69, -0.06, 0.08], [-0.16, -1.99, -0.15], [0.09, -0.05, -1.6]]}]}, "structure": {"cell": {"a": 7.982, "c": 5.143}, "sites": [["Ca", "4e", 0.1664, 0.6664, 0.4896], ["Mg", "2a", 0, 0, 0], ["Ge", "4e", 0.3554, 0.8554, 0.0595], ["O", "2c", 0, 0.5, 0.7952], ["O", "4e", 0.3605, 0.8605, 0.7246], ["O", "8f", 0.0864, 0.1726, 0.7775]], "relaxed_in": "r²SCAN", "starting_structure": "a calculated one from the Open Quantum Materials Database"}, "ground_state": {"method": "r²SCAN", "program": "dft", "energy_above_hull_meV_per_atom": 54, "magnetic_order": "none"}, "notes_on_the_results": {"notes": ["The structure's stability wasn't tested in HSE06. In r²SCAN a vibration at Γ is imaginary, at 77i cm⁻¹."]}, "run_times": {"this_property": ["HSE06 single point (24 atoms, 8 k-points): 14 s on 16 vCPUs (AMD EPYC).", "HSE06 DFPT permittivity and Born charges with their ground state (24 atoms, 8 k-points, further k-points of its own for the field's response): 1.7 min on 16 vCPUs (Intel Xeon).", "Together these used 30 vCPU-minutes."]}}